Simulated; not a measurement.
{"formula": "NbVGaC", "space_group": "P6_3mc", "property": "orbital make-up of the electronic states", "method": {"name": "r²SCAN, with Löwdin's projections of the states", "program": "our DFT code", "known_error": "In our tests on 61 crystals, our DFT code and VASP agreed within 0.05 eV on a centre and 1 point on a share nine times in ten, but another choice of orbitals often changes a share by 10 to 60% of itself, and typically moves a centre by 0.1 eV, or by 0.3 for an early metal's d and 0.7 for a metal's p."}, "notes": ["Our DFT code projects the states on free atoms' orbitals, made orthogonal by Löwdin's method, and our own script averages over energy, so counts and shares are approximate.", "A shell's centre is the mean energy of the middle 80% of its filled states, over all its element's atoms, and its marks are the means around their 10% and 90% points. Its count includes its share of the bonds, so a formally empty shell has one too.", "Energies are from the Fermi level, and states are counted down to −17 eV. A shell may have gaps between its marks, so its centre is a mean and needn't be a level. Weight in a distant band can pull a mark far out, and the centre too.", "Densities of states are of both spins, and are converged to about 5%, except beside narrow peaks and in dips. Those at the Fermi level are averaged over about 0.1 eV, so beside a steep edge they take in its tail.", "The rest of the states lies in shells that aren't named, such as most elements' outer s, or in no orbital, as between the atoms. Most metals' empty p shells aren't projected on, so their neighbours' counts and shares take in part of that weight."], "structure": {"cell": {"a": 3.036, "c": 13.187}, "sites": [["Nb", "2b", "1/3", "2/3", 0], ["V", "2b", "1/3", "2/3", 0.3244], ["Ga", "2b", "1/3", "2/3", 0.6685], ["C", "2a", 0, 0, 0.4016]], "relaxed_in": "r²SCAN", "starting_structure": "a calculated one from the Open Quantum Materials Database"}, "values": {"filled_shells": {"Nb 4d": {"electrons_per_atom": 4.1, "centre_eV": -3.24, "lower_mark_eV": null, "upper_mark_eV": -0.7}, "V 3d": {"electrons_per_atom": 3.8, "centre_eV": -2.6, "lower_mark_eV": -6.3, "upper_mark_eV": -0.3}, "Ga 4s": {"electrons_per_atom": 1.1, "centre_eV": -6.46, "lower_mark_eV": -9.1, "upper_mark_eV": -3.2}, "Ga 4p": {"electrons_per_atom": 2.2, "centre_eV": -3.17, "lower_mark_eV": null, "upper_mark_eV": -1.3}, "C 2p": {"electrons_per_atom": 3.2, "centre_eV": -4.64, "lower_mark_eV": -6.0, "upper_mark_eV": -3.2}}, "states_at_the_fermi_level_per_eV_per_atom": 0.55, "mean_states_per_eV_per_atom_in_ranges_from_the_fermi_level": {"−1.5 to 0 eV": 0.4, "−0.3 to 0 eV": 0.56, "0 to 0.3 eV": 0.46, "0 to 1.5 eV": 0.76}, "shares_at_the_fermi_level_percent": {"V 3d": 61, "Nb 4d": 27, "Ga 4p": 7, "C 2p": 3, "the rest": 2}, "states_at_the_fermi_level_per_eV_per_atom_of_its_element": {"Nb 4d": 0.6, "V 3d": 1.35, "Ga 4s": 0.003, "Ga 4p": 0.15, "C 2p": 0.055}}, "ground_state": {"method": "r²SCAN", "program": "our DFT code", "energy_above_hull_meV_per_atom": 30, "magnetic_order": "none"}, "notes_on_the_results": {"notes": ["Part of Nb 4d lies far down, among the s bands, which pull its lower mark down to −8.0 eV, so that isn't given as a value.", "Part of Ga 4p lies far down, among the s bands, which pull its lower mark down to −7.7 eV, so that isn't given as a value.", "Within 1.5 eV of the Fermi level the density of states, per eV and atom and averaged over about 0.1 eV, is highest (1.29) at +1.45 eV. Within 1.5 eV of the Fermi level it is lowest (0.31) at −0.70 eV."]}, "run_times": {"this_property": ["Our DFT code, r²SCAN single point with density of states (8 atoms, 507 k-points, 3,125-point k-mesh for the density of states): 68 s on 4 vCPUs (Intel Xeon)."]}}